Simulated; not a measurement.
{"formula": "La4Au3O4Cl", "space_group": "Amm2", "property": "refractive index and optical absorption", "method": {"name": "r²SCAN by independent particles, moved to HSE06's gap, without excitons, local fields, phonons or spin–orbit coupling", "program": "dft", "known_error": "In our tests on 54 crystals with direct gaps over 1.2 eV, it missed the refractive index measured below the gap by 3% on average, while Abbe numbers were about a quarter too high, and absorption near the edge was often only half the measured."}, "notes": ["If p, d or f levels of Au form a band edge, spin–orbit coupling mixes them, which can shrink the spread between polarisations. r²SCAN misplaces the f levels of La, so the transitions from or to them are unreliable.", "The onsets share the error of HSE06's gap. In our tests on 150 semiconductors to which it gave 1 to 4 eV, HSE06 missed the measured gap by 0.3 eV on average, and was up to about 1 eV too narrow in ionic ones.", "Coordinates of k are in the reciprocal axes of the conventional cell.", "The remaining notes are on the crystal's structure and ground state.", "In our tests on compounds of Rh, Ir, Pd, Pt or Au with oxygen or a halogen, the gap in r²SCAN was typically 30 to 50% narrower than HSE06's, which may itself be too wide.", "With spin–orbit coupling a gap in r²SCAN is usually too narrow, so it needn't be nearer the real one than the gap without."], "caution": "Some of these results are doubtful; see the notes after them.", "structure": {"cell": {"a": 4.101, "b": 8.195, "c": 14.738}, "sites": [["La", "2a", 0, 0, 0], ["La", "2a", 0, 0, 0.4864], ["La", "4e", 0.5, 0.2452, 0.6577], ["Au", "2a", 0, 0, 0.7812], ["Au", "4e", 0.5, 0.2119, 0.8761], ["O", "2b", 0.5, 0, 0.0813], ["O", "2b", 0.5, 0, 0.5695], ["O", "4d", 0, 0.2441, 0.576], ["Cl", "2a", 0, 0, 0.2592]], "relaxed_in": "r²SCAN", "starting_structure": "a calculated one, made by putting other elements into a structure from the Materials Project or the Crystallography Open Database and relaxing it with the learned potential PET-OMat"}, "values": {"refractive_index_at_long_wavelengths": 2.93, "electronic_permittivity": 8.59, "refractive_index_at_589_nm": 4.53, "refractive_index_at_589_nm_by_polarisation": {"along a": 5.91, "along b": 4.07, "along c": 3.63}, "birefringence_at_long_wavelengths": 0.335, "birefringence_at_589_nm": 2.279, "abbe_number": null, "onset_of_direct_absorption_at_1_per_μm_eV": 2.05, "onset_above_band_gap_eV": 0.59, "onset_of_direct_absorption_at_10_per_μm_eV": 2.13, "direct_absorption_at_589_nm_per_μm": 5.4, "efficiency_of_an_ideal_solar_cell_0.5_μm_thick_by_direct_absorption_percent": 14.4}, "ground_state": {"method": "r²SCAN", "program": "dft", "energy_above_hull_meV_per_atom": 30, "magnetic_order": "none"}, "notes_on_the_results": {"notes": ["Every transition is moved up by 0.08 eV, which makes the least direct gap 2.02 eV, as in HSE06. The band gap in HSE06 is 1.47 eV, and without phonons nothing is absorbed between the two.", "The transition across r²SCAN's least direct gap, at the zone-boundary point k = (0.5, 0, 1), is allowed: its Kane energy 2|p|²/m is 1.07 eV, as a mean over polarisations (0.00 along a, 3.2 along b and 0.00 along c). Another strong transition lies only 0.11 eV higher, and isn't counted.", "Some polarisation reaches 1 per μm at 2.02 eV, and at 2.11 eV all of them do, a spread of 0.09 eV. By axis, it is first reached at 2.06 eV along a, 2.02 eV along b and 2.11 eV along c.", "Up to 9 eV, the mean ε₂, smoothed by 0.1 eV, has peaks of 16 at 2.5 eV, 6.9 at 3.6 eV and 5.9 at 5.4 eV.", "Light of 589 nm lies above the direct gap, so the index there is the real part of a complex one, which we haven't tested and which can change fast with the wavelength. The mean index doesn't rise from 656 nm to 486, where it is 3.66 and 3.15, so it has no Abbe number.", "The mean indices, the absorption, its onsets and the efficiency are from n and k averaged over the three principal polarisations, whose permittivities are the eigenvalues of the complex tensor. The electronic permittivity is the mean of those eigenvalues in the static limit, and so needn't be the mean index squared. At 589 nm the three polarisations have indices of 3.63, 4.07 and 5.91, and coefficients 4πk/λ of 0.74, 4.8 and 11 per μm. Where the polarisations differ much, a real film or powder can be far from their mean, depending on its grains' size and orientation.", "Sunlight (AM1.5G) offers 30.1 mA/cm² above the band gap of 1.47 eV, of which a film 500 nm thick on a mirror, with no reflection at its front, absorbs 13.6 by direct transitions. With only the radiative loss of a perfect absorber with that gap, a film's efficiency would be 14.4%. With so indirect a gap a real film also absorbs with a phonon's help, as silicon does, and could be far more efficient.", "Spin–orbit coupling, which is left out, narrows the least direct gap by 0.09 eV, and may move the onsets by as much."]}, "run_times": {"this_property": ["HSE06 single point with band energies (12 atoms, 64 k-points, bands at 5 k-points): 49 s on 16 vCPUs (Intel Xeon).", "r²SCAN single point with independent-particle optics (12 atoms, 64 k-points, 162 bands, k·p interpolation between the k-points): 2.3 min on 4 vCPUs (Intel Xeon).", "r²SCAN single point with independent-particle optics (12 atoms, 64 k-points, 1 k-point for the optics, 68 empty bands): 50 s on 4 vCPUs (Intel Xeon).", "Together these used 26 vCPU-minutes."]}}